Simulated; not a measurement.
{"formula": "Na3PaPu2N6", "space_group": "C2/m", "property": "relaxed structure and formation energy", "method": {"name": "r²SCAN", "program": "dft", "known_error": "On compounds of Pa to Cm in our tests, with or without rVV10, it missed over 50 measured formation enthalpies by 0.07 to 0.08 eV per atom and 147 volumes by 2.2% on average."}, "notes": ["A learned potential took the relaxation's first steps, and DFT finished it. No distortion of lower symmetry was looked for, except any that an order of spins or orbitals brings, so the crystal may be unstable against one.", "The values with spin–orbit coupling rest on a further run, with no atom moved and the spins started along c. All the others leave it out. With Pa to Cm we haven't tested the coupling's effect on the formation energy against measurement, and it can differ much between functionals and between programs.", "The hull is built from a list of measured and predicted phases of these elements, in the same method. Most of those were relaxed by a learned potential and then loosely by DFT, which in a few left the potential's cell as it was.", "In our tests the cohesive energies of Th to Cm missed by up to 1 eV per atom.", "The density takes Pu's mass number as 244.", "A label such as Na1 counts that element's sites, in the structure's order.", "The formation energy is relative to bcc Na, tetragonal Pa, distorted δ-Pu (not its usual form, antiferromagnetic in r²SCAN, unlike the real metal) and N₂ molecules.", "Our list of phases has no other structure of this formula, so none was compared.", "Few compounds of Pa have been made, so a missing competing phase is likelier than usual.", "A partly filled 5f shell has several states in r²SCAN, and a calculation can end in one that is up to 0.1 eV per atom above the lowest, with another gap and another ranking of the magnetic orders.", "The moments on plutonium are the spins alone, without the orbital moment, which opposes the spin and is usually as large or larger. The real moments on plutonium, and their order, may be quite different, or they may vanish.", "Protactinium and plutonium have no stable isotopes, so this crystal is radioactive.", "With spin–orbit coupling a gap in r²SCAN is usually too narrow, so it needn't be nearer the real one than the gap without.", "r²SCAN can choose the wrong magnetic order, or give one to a crystal that really has none."], "caution": "Some of these results are doubtful; see the notes after them.", "values": {"formation_energy_eV_per_atom": -1.102, "energy_above_hull_meV_per_atom": 12, "cohesive_energy_eV_per_atom": 4.84, "band_gap_eV": 0.1, "gap_is_direct": false, "least_direct_gap_eV": 0.17, "density_g_per_cm3": 8.06, "volume_Å3_per_atom": 14.98, "magnetic_order": "antiferromagnetic", "kind_of_order_is_decided_in_this_method": false, "net_moment_μB_per_formula_unit": 0.0, "formation_energy_with_spin_orbit_eV_per_atom": -1.158, "band_gap_with_spin_orbit_eV": 0.0, "dimensions_of_bonding": 3, "is_polar": false, "nearest_neighbours_Å": {"Pu–N": 2.25, "Pa–N": 2.27, "Na–N": 2.65}, "neighbours": {"Na1 and Na2": "6 N at 2.65 to 2.75 Å [NaN₆ octahedron, angles 80 to 99°]", "Pa": "6 N (4 at 2.27 and 2 at 2.35 Å), 6 Na (2 at 3.45 and 4 at 3.50 Å), 2 Pa at 3.49 Å and 4 Pu at 3.54 Å [PaN₆ octahedron, angles 79 to 101°]", "Pu": "6 N (4 at 2.25, 1 at 2.29 and 1 at 2.32 Å), 6 Na at 3.43 to 3.48 Å, 4 Pu at 3.49 Å and 2 Pa at 3.54 Å [PuN₆ octahedron, angles 78 to 102°]", "N1": "2 Pu at 2.25 Å, 1 Pa at 2.35 Å and 3 Na (1 at 2.65 and 2 at 2.70 Å)", "N2": "3 Pu (2 at 2.25 and 1 at 2.29 Å) and 3 Na (2 at 2.68 and 1 at 2.71 Å)", "N3": "2 Pa at 2.27 Å, 1 Pu at 2.32 Å and 3 Na (2 at 2.67 and 1 at 2.75 Å)"}, "shortest_distances_of_other_pairs_Å": {"Na–Na": 3.49}, "lowest_mixture_of_other_formulas": [{"formula": "NaPuN2", "space_group": "R-3m", "share_of_atoms": 0.667, "formation_energy_eV_per_atom": -0.955, "structure_is_from": "Alexandria"}, {"formula": "NaPaN2", "space_group": "R-3m", "share_of_atoms": 0.333, "formation_energy_eV_per_atom": -1.435, "structure_is_from": "OQMD"}], "energy_above_that_mixture_meV_per_atom": 12}, "structure": {"cell": {"a": 15.289, "b": 3.485, "c": 6.893, "beta": 101.91}, "sites": [["Na", "2a", 0, 0, 0], ["Na", "4i", 0.3315, 0, 0.6672], ["Pa", "2c", 0, 0, 0.5], ["Pu", "4i", 0.3322, 0, 0.1646], ["N", "4i", 0.1551, 0, 0.6252], ["N", "4i", 0.1806, 0, 0.0447], ["N", "4i", 0.4856, 0, 0.2847]], "relaxed_in": "r²SCAN", "before_relaxation": {"source": "a calculated one from the Alexandria database", "space_group": "C2/m", "cell": {"a": 15.225, "b": 3.516, "c": 6.945, "beta": 102.16}, "sites": [["Na", "2a", 0, 0, 0], ["Na", "4i", 0.3296, 0, 0.666], ["Pa", "2c", 0, 0, 0.5], ["Pu", "4i", 0.3322, 0, 0.1641], ["N", "4i", 0.1536, 0, 0.626], ["N", "4i", 0.1839, 0, 0.0444], ["N", "4i", 0.4833, 0, 0.2835]]}}, "notes_on_the_results": {"notes": ["Through its 6 N, Na1 shares edges with 6 Na, 2 Pa and 4 Pu, and corners with 4 Pa and 2 Pu. Through its 6 N, Na2 shares edges with 6 Na, 2 Pa and 4 Pu, and corners with 1 Pa and 5 Pu. Through its 6 N, Pa shares edges with 6 Na, 2 Pa and 4 Pu, and corners with 6 Na. Through its 6 N, Pu shares edges with 6 Na, 2 Pa and 4 Pu, and corners with 6 Na.", "The magnetic order is undecided, since the lowest states are too close to rank with confidence.", "Its gap is called direct or indirect in the zone of the magnetic cell, which is twice as large as the crystal's primitive cell and folds its bands. r²SCAN puts the filled 5f levels of plutonium too high and the empty ones too low, so the real gap may be much wider than r²SCAN's.", "With spin–orbit coupling any gap is at most 0.04 eV."]}, "run_times": {"relaxation_and_ground_state": ["The learned potential PET-OMat, first guess at the structure, which DFT may not use (12 atoms): 9 s on 4 vCPUs (Intel Xeon).", "r²SCAN single point (12 atoms, 60 k-points, spin-polarised): 90 s on 4 vCPUs (Intel Xeon).", "r²SCAN single point, 22 runs (spin-polarised): from 37 s (12 atoms, 288 k-points, light settings) to 8.7 min (24 atoms, 144 k-points, light settings) on 16 vCPUs, summing to 57 min.", "r²SCAN relaxation (12 atoms, 120 k-points, spin-polarised, 8 steps): 2.5 min on 16 vCPUs (Intel Xeon).", "r²SCAN single point, with its SCF unconverged (24 atoms, 144 k-points, spin-polarised, light settings): 4.4 min on 16 vCPUs (Intel Xeon).", "r²SCAN single point with band energies, 6 runs (24 atoms, spin-polarised): from 1.8 min (40 k-points, bands at 17 k-points) to 5.5 min (294 k-points, bands at 15 k-points) on 16 vCPUs, summing to 21 min.", "r²SCAN+SOC single point with band energies (24 atoms, 40 k-points, bands at 17 k-points): 17 min on 16 vCPUs (Intel Xeon).", "Together these used 27 vCPU-hours."]}}